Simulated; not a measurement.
{"formula": "FeIn(BO3)2", "space_group": "R-3", "property": "refractive index and optical absorption", "method": {"name": "r²SCAN+U by independent particles, moved to HSE06's gap, without excitons, local fields, phonons or spin–orbit coupling", "program": "dft", "known_error": "We have no test on magnets, and in our tests on 54 other crystals with direct gaps over 1.2 eV, it missed the refractive index measured below the gap by 3% on average."}, "notes": ["In a magnet one shift for all transitions is crude, and those within an ion's own shell, which colour many such crystals, are missing.", "Spin–orbit coupling, which is left out, may change the gap and this spectrum.", "The onsets share the error of HSE06's gap. In our tests on 44 magnetic insulators of 3d metals, HSE06 missed the measured gap, mostly an edge of absorption, by 0.7 eV on average, and was usually too wide.", "The remaining notes are on the crystal's structure and ground state.", "In our tests on oxides, the gap in r²SCAN with a U missed measured ones by 0.5 eV on average, and was about as often too wide as too narrow.", "r²SCAN+U can choose the wrong magnetic order, or give one to a crystal that really has none."], "caution": "Some of these results are doubtful; see the notes after them.", "values": {"refractive_index_at_long_wavelengths": 1.9, "electronic_permittivity": 3.63, "refractive_index_at_589_nm": 1.95, "refractive_index_at_589_nm_by_polarisation": {"across c": 1.98, "along c": 1.89}, "birefringence_at_long_wavelengths": 0.088, "birefringence_at_589_nm": 0.096, "abbe_number": 25, "onset_of_direct_absorption_at_1_per_μm_eV": 3.8, "onset_above_band_gap_eV": 0.08, "onset_of_direct_absorption_at_10_per_μm_eV": 4.1, "direct_absorption_at_589_nm_per_μm": 0, "efficiency_of_an_ideal_solar_cell_0.5_μm_thick_by_direct_absorption_percent": 0.3}, "structure": {"cell": {"a": 4.74, "c": 15.019}, "sites": [["Fe", "3a", 0, 0, 0], ["In", "3b", 0, 0, 0.5], ["B", "6c", 0, 0, 0.2541], ["O", "18f", 0.0162, 0.2981, 0.7468]], "relaxed_in": "r²SCAN+U (U = 2.5 eV on Fe)", "starting_structure": "a calculated one, made by putting other elements into a structure from the Materials Project or the Crystallography Open Database and relaxing it with the learned potential PET-OMat"}, "ground_state": {"method": "r²SCAN+U", "program": "dft", "energy_above_hull_meV_per_atom": 3, "magnetic_order": "antiferromagnetic"}, "notes_on_the_results": {"notes": ["Every transition is moved up by 1.08 eV, which makes the least direct gap 3.72 eV, as in HSE06. That is also its band gap, to within 0.02 eV.", "The transition across r²SCAN+U's least direct gap is weak: its Kane energy 2|p|²/m is 0.03 eV, as a mean over polarisations. No transition at that point up to 3.0 eV higher has a mean Kane energy of 1 eV.", "Some polarisation reaches 1 per μm at 3.76 eV, and at 3.92 eV all of them do, a spread of 0.16 eV.", "Up to 11 eV, the mean ε₂, smoothed, has peaks of 2.1 at 5.6 eV, 2.0 at 7.6 eV and 3.6 at 10.2 eV.", "The order of its spins splits polarisations that the given structure makes alike, so the spread of the onsets is unsure, and the birefringence may owe something to that order."]}, "run_times": {"this_property": ["HSE06 single point with band energies (20 atoms, 48 k-points, bands at 4 k-points, spin-polarised): 79 s on 16 vCPUs (Intel Xeon).", "r²SCAN+U single point with independent-particle optics, 2 runs (20 atoms, 216 k-points, spin-polarised): 45 s (1 k-point for the optics, 39 empty bands) and 46 min (59 empty bands) on 16 vCPUs (AMD EPYC).", "Together these used 13 vCPU-hours."]}}